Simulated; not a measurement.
{"title": "The residual resistivity of Al (fcc) with O between the sites, 12.0 for each 100 of all its sites", "composition, at.%": {"Al": 89.3, "O": 10.7}, "the perfect crystal": "Al (fcc), Fm-3m (225)", "series": ["The residual resistivity of Al (fcc) with O between the sites", "The residual resistivity of Al (fcc) with defects, about 12 for each 100 of all the crystal's sites", "The residual resistivity of conductors with O between the sites, about 12 for each 100 of all the crystal's sites"], "method": "The Kubo–Greenwood formula, summed by our own script on the levels and velocities of plane-wave PAW DFT in VASP 6.6.1, in r²SCAN, PBEsol and LDA, all on structures that PBEsol relaxed at 520 eV on 2×2×2 k-points. Each method has one self-consistent run on each cell, on 8 other inequivalent k-points, at 400 eV, with a Gaussian smearing of 0.1 eV and the PBE PAW datasets O and Al. The runs have no spin, and no moments were tried. A periodic cell conducts perfectly by itself, so each one's conductivity, as a mean over directions, was summed with an added scattering rate η of 0.1 to 0.5 eV (a Lorentzian's half width), and fitted to 1/(ρ + aη) + cη. The result is the cells' mean ρ, and the extrapolation is our own. The atoms are at rest, so it leaves out phonons, as well as grain boundaries, surfaces, spin–orbit coupling and localisation beyond the cell.", "structures found by": "Three supercells of different shapes each had 208 Al sites. In each, 25 O atoms were put at random, but at least 2.45 Å apart, on images of one place. That place is the lowest that the learned potential PET-MAD found for a lone one, by relaxing it from 3 holes and points between neighbours. Each cell was shaken and relaxed on PET-MAD, and PBEsol then relaxed its atoms and its cell. The disorder is frozen in, and wasn't annealed. We didn't calculate whether the crystal would hold so much, or would hold it in this form, so a real film may instead have other defects, clusters or a second phase.", "our tests": "We compared about 680 of our results with about 3 defects for each 100 sites, in PBEsol, with the dilute limit by another method and program, which they needn't match exactly. In hosts with ample carriers, about 530 defects with no spin gave a median of 0.99 times that limit, with four fifths between 0.78 and 1.22 times, and all between 0.3 and 2.5. Another 70 weak scatterers, whose limit is under 5 µΩ·cm, gave 0.8 to 2.3 times, and 34 that were run with spin 0.2 to 1.9. In semimetals and other hosts with few carriers, 46 gave 0.1 to 3.3 times. That leaves out the cases that we call unresolved and ten whose guests lay in another place, and no larger amount was compared. The functionals share these errors, so their spread is no bound on them.", "lab check": "This method narrowly passed its lab check on crystals. r²SCAN (or PBEsol, for three with moments) was off by a factor of 1.32 on average, where our limit for passing is 1.35, against the measured residual resistivities of 21 crystals with 2 to 26% of vacancies or solutes. It gave 0.6 to 1.3 times the measured value, but 3.5 times for one nitride whose perfect crystal is unstable. It put in the right order all ten pairs that differ only in amount, and whose measured values differ by over 20%. None had interstitials or exchanged atoms, and none was of NiAl, TiN, Ru, Mo, Rh or Ir.", "results": {"r²SCAN": {"the residual resistivity, in µΩ·cm": 36.1, "the same from each cell alone, µΩ·cm": [36.0, 36.0, 36.3], "the same from η of 0.2 to 0.6 eV, µΩ·cm": 36.6, "the same for the perfect crystal, which should give zero, µΩ·cm": 0.0, "states at the Fermi level, per eV and atom": 0.33, "the perfect crystal's states there": 0.41}, "PBEsol": {"the residual resistivity, in µΩ·cm": 33.4, "the same from each cell alone, µΩ·cm": [32.8, 33.0, 34.4], "the same from η of 0.2 to 0.6 eV, µΩ·cm": 33.8, "the same for the perfect crystal, which should give zero, µΩ·cm": 0.1, "states at the Fermi level, per eV and atom": 0.35, "the perfect crystal's states there": 0.43}, "LDA": {"the residual resistivity, in µΩ·cm": 32.9, "the same from each cell alone, µΩ·cm": [32.2, 32.4, 34.1], "the same from η of 0.2 to 0.6 eV, µΩ·cm": 33.3, "the same for the perfect crystal, which should give zero, µΩ·cm": 0.1, "states at the Fermi level, per eV and atom": 0.36, "the perfect crystal's states there": 0.42}}, "the methods' range, as % of their mean": 9, "the resistivity over the number of defects for each 100 of all the sites, µΩ·cm": {"r²SCAN": 3.0, "PBEsol": 2.8, "LDA": 2.7}, "each element's rough share of the states at the Fermi level within the atoms' spheres, in r²SCAN, %": {"Al": 90, "O": 10}, "the relaxed cells, in PBEsol": {"density, g/cm³": 2.8, "the perfect crystal's density, g/cm³": 2.76, "swelling over the perfect crystal with as many sites, % by volume (unsure by 0.5 points or more)": 5.6, "a guest's mean number of host atoms within 1.25 times its distance from the second nearest": {"Al": 4.0}, "the largest principal strain of any cell against the perfect crystal, at equal volumes, % (unsure by up to 2 points)": 0.4, "rms move of the atoms from their sites, Å": 0.12, "shortest and typical distance from an atom of the first element to the nearest of the second, Å": {"O–O": [2.68, 3.07], "O–Al": [1.77, 1.88], "Al–Al": [2.66, 2.78]}}, "the first cell": {"vectors, Å": [[4.08, -10.186, 10.206], [4.104, -8.202, -12.31], [14.321, 6.129, 0.001]], "atoms, Å": [["O", 15.35, -9.24, 0.94], ["O", 3.08, -5.17, -7.29], ["O", 13.24, 3.06, -1.08], ["O", 15.37, -4.98, 5.18], ["O", 15.27, -11.22, -3.15], ["O", 9.28, -7.24, -5.15], ["O", 9.21, -5.1, -1.01], ["O", 5.12, -3.01, -5.1], ["O", 9.18, -15.34, 0.99], ["O", 17.36, -11.15, 1.07], ["O", 5.16, -11.16, 3.05], ["O", 11.33, 0.96, -1.05], ["O", 17.33, -5.14, 7.14], ["O", 13.23, -1.05, -0.99], ["O", 13.19, -2.99, -7.25], ["O", 11.26, -0.99, -2.98], ["O", 11.28, -9.16, -5.16], ["O", 7.2, -9.23, -7.22], ["O", 17.41, -3.07, -7.15], ["O", 5.15, -9.27, -3.02], ["O", 15.3, -9.28, 5.25], ["O", 19.43, -9.24, 1.03], ["O", 7.17, -15.33, -3.13], ["O", 9.22, -5.06, 5.09], ["O", 17.34, -1.0, -5.35], ["Al", 18.36, -4.17, -10.28], ["Al", 18.38, -6.2, -8.23], ["Al", 18.43, -8.18, -6.21], ["Al", 16.39, -12.32, -4.2], ["Al", 18.37, -10.16, -4.1], ["Al", 20.41, -8.13, -4.25], ["Al", 16.23, -14.3, -2.13], ["Al", 18.29, -12.25, -2.09], ["Al", 20.37, -10.29, -2.07], ["Al", 12.22, -6.18, -10.3], ["Al", 14.19, -4.15, -10.29], ["Al", 16.36, -2.18, -10.34], ["Al", 10.24, -10.24, -8.28], ["Al", 12.29, -8.18, -8.29], ["Al", 14.27, -6.16, -8.24], ["Al", 16.32, -4.23, -8.23], ["Al", 10.26, -12.33, -6.18], ["Al", 12.36, -10.23, -6.31], ["Al", 14.34, -8.12, -6.22], ["Al", 16.41, -6.17, -6.17], ["Al", 18.51, -4.17, -6.09], ["Al", 10.24, -14.35, -4.14], ["Al", 12.25, -12.26, -4.17], ["Al", 14.27, -10.07, -4.25], ["Al", 16.38, -8.13, -4.12], ["Al", 18.45, -6.16, -4.12], ["Al", 10.22, -16.36, -2.14], ["Al", 12.23, -14.32, -2.14], ["Al", 14.16, -12.33, -2.07], ["Al", 16.35, -10.11, -2.06], ["Al", 18.45, -8.13, -2.13], ["Al", 16.22, -12.3, -0.1], ["Al", 18.37, -10.19, -0.23], ["Al", 20.51, -8.12, -0.14], ["Al", 6.16, -8.23, -10.33], ["Al", 8.18, -6.15, -10.33], ["Al", 10.15, -4.15, -10.3], ["Al", 6.09, -10.34, -8.31], ["Al", 8.25, -8.15, -8.36], ["Al", 10.21, -6.15, -8.29], ["Al", 12.15, -4.19, -8.32], ["Al", 14.48, -2.2, -8.35], ["Al", 16.45, -0.27, -8.34], ["Al", 6.19, -12.31, -6.23], ["Al", 8.28, -10.37, -6.14], ["Al", 10.28, -8.2, -6.43], ["Al", 12.29, -6.12, -6.2], ["Al", 14.31, -4.18, -6.15], ["Al", 16.11, -2.12, -6.18], ["Al", 8.22, -12.34, -4.13], ["Al", 10.17, -10.3, -4.11], ["Al", 12.37, -8.05, -4.06], ["Al", 14.39, -6.1, -4.09], ["Al", 16.4, -4.1, -4.07], ["Al", 8.29, -14.23, -2.07], ["Al", 10.26, -12.23, -2.13], ["Al", 12.24, -10.2, -2.12], ["Al", 14.34, -8.13, -2.07], ["Al", 16.41, -6.12, -2.08], ["Al", 18.36, -4.18, -1.94], ["Al", 8.17, -16.44, -0.2], ["Al", 10.28, -14.24, -0.14], ["Al", 12.2, -12.25, -0.08], ["Al", 14.2, -10.3, -0.13], ["Al", 16.44, -8.05, -0.07], ["Al", 18.46, -6.09, -0.01], ["Al", 14.19, -12.32, 1.97], ["Al", 16.32, -10.14, 2.26], ["Al", 18.36, -8.04, 2.09], ["Al", 4.22, -8.25, -8.37], ["Al", 6.27, -6.22, -8.17], ["Al", 8.18, -4.11, -8.28], ["Al", 6.15, -8.19, -6.03], ["Al", 8.17, -6.09, -6.21], ["Al", 10.19, -4.13, -6.19], ["Al", 12.12, -2.03, -6.07], ["Al", 14.31, 0.08, -6.06], ["Al", 6.25, -10.34, -4.14], ["Al", 8.17, -8.31, -4.03], ["Al", 10.34, -6.09, -4.06], ["Al", 12.33, -4.1, -4.13], ["Al", 14.35, -2.09, -4.06], ["Al", 16.37, 0.08, -4.08], ["Al", 6.2, -12.27, -2.1], ["Al", 8.22, -10.22, -2.04], ["Al", 10.27, -8.18, -2.05], ["Al", 12.34, -6.12, -2.01], ["Al", 14.37, -4.12, -2.02], ["Al", 16.4, -2.04, -2.05], ["Al", 8.25, -12.2, -0.09], ["Al", 10.24, -10.19, -0.05], ["Al", 12.29, -8.2, -0.02], ["Al", 14.36, -6.13, 0.02], ["Al", 16.37, -4.08, 0.01], ["Al", 8.21, -14.06, 1.98], ["Al", 10.24, -12.19, 1.97], ["Al", 12.25, -10.24, 1.97], ["Al", 14.25, -8.16, 2.09], ["Al", 16.35, -6.05, 2.03], ["Al", 18.39, -3.96, 1.93], ["Al", 14.19, -10.27, 4.03], ["Al", 16.28, -8.11, 4.06], ["Al", 18.35, -6.13, 4.1], ["Al", 4.34, -6.08, -6.17], ["Al", 6.22, -4.09, -6.23], ["Al", 8.15, -2.07, -6.18], ["Al", 4.06, -8.2, -4.11], ["Al", 6.12, -6.17, -4.07], ["Al", 8.18, -4.11, -4.16], ["Al", 10.14, -2.09, -4.15], ["Al", 12.52, -0.1, -4.08], ["Al", 14.37, 2.02, -4.1], ["Al", 6.21, -8.14, -1.93], ["Al", 8.15, -6.19, -2.14], ["Al", 10.27, -4.08, -2.18], ["Al", 12.26, -2.3, -2.02], ["Al", 14.46, -0.02, -2.06], ["Al", 6.17, -10.19, 0.0], ["Al", 8.23, -8.15, 0.0], ["Al", 10.34, -6.2, 0.05], ["Al", 12.32, -4.16, 0.06], ["Al", 14.4, -2.13, 0.09], ["Al", 16.42, -0.04, -0.01], ["Al", 6.18, -12.25, 1.88], ["Al", 8.22, -10.15, 2.0], ["Al", 10.26, -8.19, 2.02], ["Al", 12.31, -6.16, 2.05], ["Al", 14.32, -4.09, 2.09], ["Al", 16.41, -2.0, 2.03], ["Al", 8.13, -12.1, 3.98], ["Al", 10.21, -10.18, 4.06], ["Al", 12.22, -8.23, 4.08], ["Al", 14.27, -6.14, 4.08], ["Al", 16.47, -3.96, 4.01], ["Al", 14.15, -8.07, 6.16], ["Al", 16.37, -6.29, 6.03], ["Al", 18.48, -4.02, 6.04], ["Al", 20.41, -8.07, 4.08], ["Al", 4.03, -4.13, -4.01], ["Al", 6.2, -1.97, -3.97], ["Al", 8.11, 0.0, -4.09], ["Al", 4.1, -6.16, -2.05], ["Al", 6.11, -4.11, -2.04], ["Al", 8.15, -2.07, -2.01], ["Al", 9.98, -0.01, -1.99], ["Al", 12.29, 2.01, -2.26], ["Al", 14.52, 4.1, -2.02], ["Al", 4.13, -8.14, -0.01], ["Al", 6.16, -6.09, 0.01], ["Al", 8.09, -3.98, 0.04], ["Al", 10.17, -2.06, 0.08], ["Al", 12.27, -0.03, 0.26], ["Al", 14.39, 1.98, 0.08], ["Al", 6.19, -8.09, 2.01], ["Al", 8.22, -6.09, 2.03], ["Al", 10.25, -4.09, 2.03], ["Al", 12.3, -2.08, 2.11], ["Al", 14.36, -0.03, 2.09], ["Al", 6.26, -10.04, 4.11], ["Al", 8.24, -8.1, 4.06], ["Al", 10.31, -6.18, 4.01], ["Al", 12.29, -4.09, 4.09], ["Al", 14.35, -2.01, 4.12], ["Al", 16.39, 0.01, 4.06], ["Al", 6.15, -12.17, 6.11], ["Al", 8.23, -10.16, 6.13], ["Al", 10.21, -8.13, 6.12], ["Al", 12.24, -6.09, 6.1], ["Al", 14.24, -3.93, 6.24], ["Al", 16.4, -1.97, 6.1], ["Al", 12.2, -8.11, 8.19], ["Al", 14.22, -6.07, 8.23], ["Al", 16.26, -4.0, 8.25], ["Al", 2.07, -4.08, -1.99], ["Al", 4.11, -2.05, -2.02], ["Al", 6.13, 0.03, -2.0], ["Al", 4.1, -4.1, 0.01], ["Al", 6.09, -2.01, 0.01], ["Al", 8.13, 0.03, 0.02], ["Al", 10.13, 2.11, 0.03], ["Al", 12.12, 4.12, 0.05], ["Al", 4.14, -6.09, 2.03], ["Al", 6.1, -4.04, 2.03], ["Al", 8.16, -1.98, 2.01], ["Al", 10.19, 0.02, 2.06], ["Al", 12.22, 2.06, 2.07], ["Al", 4.17, -8.08, 4.04], ["Al", 6.16, -6.07, 4.06], ["Al", 8.13, -4.0, 3.97], ["Al", 10.25, -2.0, 4.01], ["Al", 12.26, 0.0, 4.09], ["Al", 6.18, -8.14, 6.11], ["Al", 8.13, -6.16, 6.19], ["Al", 10.33, -3.94, 6.12], ["Al", 12.29, -1.95, 6.12], ["Al", 6.19, -10.19, 8.15], ["Al", 8.18, -8.16, 8.18], ["Al", 10.17, -6.1, 8.16], ["Al", 2.06, -2.07, 0.02], ["Al", 4.06, -0.01, -0.02], ["Al", 6.08, 2.04, -0.01], ["Al", 2.05, -4.13, 2.04], ["Al", 4.06, -2.04, 2.02], ["Al", 6.11, 0.0, 2.01], ["Al", 4.1, -4.1, 4.08], ["Al", 4.11, -6.14, 6.09], ["Al", 4.15, -8.23, 8.07], ["Al", 14.3, 6.09, -0.04]]}, "run_times": ["relaxations with the learned potential PET-MAD, and not DFT, 5 runs (59 to 233 atoms): 31 to 56 s each on 4 vCPUs (AMD EPYC, Intel Xeon).", "PBEsol relaxation, in VASP, 4 runs (208 to 233 atoms): 620 to 2,417 s each on 32 vCPUs (AMD EPYC).", "r²SCAN single point with optical matrix elements, in VASP, 6 runs (208 to 233 atoms): 812 to 3,320 s each on 32 vCPUs (AMD EPYC, Intel Xeon).", "PBEsol single point with optical matrix elements, in VASP, 6 runs (208 to 233 atoms): 321 to 1,902 s each on 32 vCPUs (AMD EPYC, Intel Xeon).", "LDA single point with optical matrix elements, in VASP, 6 runs (208 to 233 atoms): 353 to 2,978 s each on 32 vCPUs (AMD EPYC, Intel Xeon)."]}